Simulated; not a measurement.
{"formula": "CaZn2Ge2", "space_group": "P4/nmm", "property": "electric field gradients and quadrupole couplings", "method": {"name": "r²SCAN", "program": "dft", "known_error": "In our tests on 74 crystals, 83 quadrupole couplings of various elements lay typically 10% from the measured ones, and within 25% four times in five, though small ones can be far off."}, "notes": ["The gradients are for atoms at rest. Vzz is the tensor's principal value of largest size. A coupling is the size of eQVzz/h, for the isotope's tabulated quadrupole moment Q (Stone, IAEA, INDC(NDS)-0833, 2021). A site's number counts its element's sites in the structure's order."], "caution": "Some of these results are doubtful; see the notes after them.", "structure": {"origin_choice": 2, "cell": {"a": 4.244, "c": 10.61}, "sites": [["Ca", "2c", 0.25, 0.25, 0.2487], ["Zn", "2a", 0.75, 0.25, 0], ["Zn", "2c", 0.25, 0.25, 0.6357], ["Ge", "2b", 0.75, 0.25, 0.5], ["Ge", "2c", 0.25, 0.25, 0.8631]], "relaxed_in": "r²SCAN", "starting_structure": "a calculated one from the Alexandria database"}, "values": {"sites": {"Ca": {"Vzz_1e21_V_per_m2": 0.99, "asymmetry": 0.0, "isotope": "43Ca", "quadrupole_coupling_size_MHz": 0.972, "highest_NQR_line_MHz": 0.208}, "Zn1": {"Vzz_1e21_V_per_m2": -2.3, "asymmetry": 0.0, "Vzz_axis": "along c", "isotope": "67Zn", "quadrupole_coupling_size_MHz": 6.8, "highest_NQR_line_MHz": 2.04}, "Zn2": {"Vzz_1e21_V_per_m2": -3.13, "asymmetry": 0.0, "Vzz_axis": "along c (towards a neighbouring Ge)", "isotope": "67Zn", "quadrupole_coupling_size_MHz": 9.25, "highest_NQR_line_MHz": 2.77}, "Ge1": {"Vzz_1e21_V_per_m2": -11.3, "asymmetry": 0.0, "isotope": "73Ge", "quadrupole_coupling_size_MHz": 53.3, "highest_NQR_line_MHz": 8.89}, "Ge2": {"Vzz_1e21_V_per_m2": -0.25, "asymmetry": 0.0, "isotope": "73Ge", "quadrupole_coupling_size_MHz": 1.2, "highest_NQR_line_MHz": 0.2}}}, "ground_state": {"method": "r²SCAN", "program": "dft", "energy_above_hull_meV_per_atom": 17, "magnetic_order": "none"}, "notes_on_the_results": {"notes": ["At Ca, Ge1 and Ge2, a coarser mesh of k-points may change the gradient by up to a quarter, or by 0.04 × 10²¹ V/m² where it is small."]}, "run_times": {"this_property": ["r²SCAN single point with electric field gradients (10 atoms, 2,000 k-points): 14 s on 16 vCPUs (AMD EPYC).", "r²SCAN single point with electric field gradients (10 atoms, 968 k-points): 23 s on 4 vCPUs (AMD EPYC).", "Together these used 5.3 vCPU-minutes."]}}